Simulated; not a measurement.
{"formula": "YAg(CO3)2", "space_group": "C2/c", "property": "lattice thermal conductivity", "of": {"temperature_K": 600}, "method": {"name": "the phonons' Boltzmann equation with three-phonon, four-phonon and isotope scattering, and wave-like tunnelling between branches, on forces from r²SCAN", "program": "The DFT code, phono3py 4.13 and FourPhonon 1.3, with our own scripts for the force constants", "known_error": "In our tests near 300 K, some in PBEsol, crystals that were too anharmonic for this method or had imaginary modes came out at 0.3 to 4 times the measured value."}, "notes": ["The crystal is taken as perfectly ordered, and any mixing of its elements on one kind of site, as in a solid solution, would usually lower the conductivity, and greatly if their masses differ widely.", "An element's sites are numbered in the order in which the structure lists them.", "Wavevectors q are in the reciprocal axes of the conventional cell.", "The remaining notes are on the crystal's structure and ground state.", "r²SCAN puts Cu's and Ag's filled d levels too high, so such a compound's gap is typically 0.8 to 1.5 eV too narrow, and can close."], "caution": "Some of these results are doubtful; see the notes after them.", "structure": {"cell": {"a": 9.583, "b": 8.234, "c": 7.195, "beta": 119.97}, "sites": [["Ag", "4e", 0, 0.0704, 0.25], ["Y", "4e", 0, 0.5873, 0.25], ["C", "8f", 0.239, 0.3642, 0.2792], ["O", "8f", 0.0932, 0.3753, 0.1169], ["O", "8f", 0.1537, 0.2151, 0.7327], ["O", "8f", 0.2364, 0.0565, 0.5526]], "relaxed_in": "r²SCAN", "starting_structure": "a calculated one from the Alexandria database"}, "values": {"conductivity_W_per_m_K": null}, "ground_state": {"method": "r²SCAN", "program": "dft", "energy_above_hull_meV_per_atom": 9, "magnetic_order": "none"}, "notes_on_the_results": {"notes": ["The conductivity isn't settled, since the calculation gives its phonons a mean width of 22.1% of their frequencies, counting none as over 100%, which is too wide for the method, whose limit is 8%. That width may be the method's error, since the crystal has stiff bonds, with phonons up to 1630 cm⁻¹, and where such bonds swing, as in a molecular ion, this method can overstate four-phonon scattering. Without four-phonon scattering, whose calculated rates are unsure once they are so high, the mean width would be 6.6%. The fitted force constants give no imaginary phonon.", "The solution itself came to 0.88 W/(m K), as a mean over directions. That and the figures below may be far off, and count as no values. In our tests, crystals that were too anharmonic mostly came out at 0.4 to 0.9 times their measured conductivities, but CuI at 4 times. The force constants were fitted to the forces in 70 randomly displaced supercells, with Born charges found by perturbation theory with r²SCAN.", "By direction, the solution came to 0.96 W/(m K) along a, 0.65 along b and 0.89 along c, and its principal values are 0.65, 0.85 and 1.12. The lowest lies along b.", "The heat capacity is 2.80 MJ/(m³ K). In displacements as large as classical thermal motion's, the cubic forces are 19% of the harmonic ones. The strongest bonds set that figure, which says little of a loosely held atom. Over all the modes, most of which carry little heat, the phonons' widths are on average 22.1% of their frequencies, and would be 6.6% without four-phonon scattering. Four-phonon collisions make 61% of the scattering of those that carry the heat.", "Half of the heat is carried by phonons below 66 cm⁻¹, and nine tenths below 324, in a spectrum that reaches 1630 and whose widest gap runs from 370 to 664. Half is carried by free paths of over 0.66 nm, in modes that hold 2.5% of the heat capacity. Half is carried by phonons that are faster than 2.1 km/s, and half by those that live longer than 0.41 ps. These medians follow whichever modes still carry the heat, so more scattering can raise them.", "By frequency, in steps of 100 cm⁻¹ from zero, the shares of the heat are 62, 12, 12, 8, 0, 0, 1 and 2%, with 3% above 800. By branch, counted from the lowest at each wavevector, the first 6 carry 13, 17, 4, 6, 12 and 5%, and the other 54 together 43%.", "These are the 8 modes with the largest shares of the heat on this mesh of 350 wavevectors, each with its number of equivalent wavevectors, its frequency, speed and lifetime, and their joint share: branch 2 at q = (0, 0, 1/7), ×2, 20 cm⁻¹, 2.8 km/s, 7.0 ps, 3.7%; branch 4 at q = (0, 0, 1/7), ×2, 49 cm⁻¹, 6.0 km/s, 1.3 ps, 3.2%; branch 2 at q = (1/5, 1/5, −1/7), ×4, 24 cm⁻¹, 2.9 km/s, 2.9 ps, 3.1%; branch 4 at q = (1/5, 0, 0), ×2, 50 cm⁻¹, 6.0 km/s, 0.64 ps, 1.6%; branch 2 at q = (1/5, 0, 0), ×2, 29 cm⁻¹, 3.1 km/s, 2.0 ps, 1.4%; branch 3 at q = (0, 1/5, 0), ×2, 29 cm⁻¹, 2.8 km/s, 2.1 ps, 1.3%; branch 2 at q = (1/5, 1/5, 0), ×4, 33 cm⁻¹, 2.8 km/s, 1.2 ps, 1.2%; branch 2 at q = (0, 1/5, 0), ×2, 29 cm⁻¹, 2.8 km/s, 1.8 ps, 1.1%. The modes nearest Γ also stand for the longer waves that the mesh misses, so their shares, and those of the lowest frequencies, depend on the mesh. The four-phonon rates are sampled at random, so the lifetime and share of a mode that is scattered mostly that way can be far off.", "It would be 61% higher without four-phonon scattering, the same with one isotope of each element, and the same by relaxation times, which treat every collision as resisting the flow. Tunnelling between modes gives 72% of it, or 0.63 W/(m K), which is left out of the shares of the heat above. Our own correction for the longest sound waves, which phono3py's mesh samples poorly, gives 3% of the conductivity. In grains of 100 nm, whose walls scatter every phonon, it is 0.87 W/(m K), or 99% as much. That includes 0.63 W/(m K) of tunnelling, which was calculated again with the walls' scattering added to the modes' widths. Of the heat in those grains, tunnelling aside, half is carried below 68 cm⁻¹ and nine tenths below 326, and the lowest three branches carry 33%. With tunnelling, the conductivity within such a grain is 0.95 W/(m K) along a, 0.65 along b and 0.88 along c. Tunnelling isn't calculated again for the mean values without four-phonon scattering and with one isotope of each element, but is held at 0.63 W/(m K).", "By the fitted force constants, the lowest optical mode at Γ is 50 cm⁻¹, with 90% of its kinetic energy on Ag; and the lowest mode of the waves that double the cell, at q = (1/2, 1/2, 0), is 35 cm⁻¹, with 40% of its kinetic energy on Y, 32% on O (19% on O1) and 21% on Ag. Under 40 cm⁻¹ the fit can be off by tens of cm⁻¹, and can hide a weak instability. A mode can be low because its atoms are heavy, so these shares needn't show which atom is held most loosely.", "At 600 K its phonons are strongly damped. Heat then also shifts their frequencies, which is left out, and can change the value by a third or more. The widths and the four-phonon share may be too high, and the conductivity too low, since the crystal has stiff bonds, with phonons up to 1630 cm⁻¹, and where such bonds swing, as in a molecular ion, this method can overstate four-phonon scattering.", "A separate calculation of its harmonic spectrum, by frozen waves, found no imaginary mode at its own wavevectors."]}, "run_times": {"this_property": ["Drawing of randomly displaced supercells: 2 s on 4 vCPUs (AMD EPYC).", "r²SCAN single point, 64 runs: from 5 s (100 atoms, 2 k-points) to 19 s (100 atoms, 9 k-points) on 16 vCPUs, summing to 11 min.", "r²SCAN single point, 10 runs: from 13 s (80 atoms, 2 k-points) to 19 s (60 atoms, 4 k-points) on 4 vCPUs (AMD EPYC), summing to 2.8 min.", "r²SCAN DFPT permittivity and Born charges with their ground state (20 atoms, 36 k-points, further k-points of its own for the field's response): 17 s on 16 vCPUs (AMD EPYC).", "phono3py and FourPhonon, phonon Boltzmann transport with three-phonon scattering and randomly sampled four-phonon processes, after a fit of force constants to given forces (20 atoms, 350 three-phonon q-points): 7.4 min on 16 vCPUs (AMD EPYC).", "Together these used 5.2 vCPU-hours."]}}